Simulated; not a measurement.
{"formula": "C15H8Cl4N2O", "space_group": "P-1", "property": "band gap", "method": {"name": "HSE06, without phonons or spin–orbit coupling, but for the values that name the coupling", "program": "dft", "known_error": ""}, "notes": ["HSE06's band edges were sought on its k-mesh, at points where the ground state's bands lie at or near their edges, and where its own levels pointed to a narrower gap. So a place that symmetry doesn't fix is usually taken from those bands, and is only rough.", "Coordinates of k are in the reciprocal axes of the conventional cell."], "values": {"band_gap_eV": 3.3, "gap_type": "indirect", "valence_top_at": "zone-boundary point k = (0, 0.5, 0.5)", "conduction_bottom_at": "near k = (−0.43, 0.24, 0.22)", "least_direct_gap_eV": 3.34, "least_direct_gap_at": "near k = (0.3, −0.4, 0)", "band_gap_with_spin_orbit_eV": 3.31}, "structure": {"cell": {"a": 7.342, "b": 8.104, "c": 11.832, "alpha": 83.64, "beta": 86.11, "gamma": 84.71}, "sites": [["C", "2i", 0.0634, 0.0994, 0.124], ["C", "2i", 0.0877, 0.6971, 0.0066], ["C", "2i", 0.0992, 0.8107, 0.9096], ["C", "2i", 0.0771, 0.329, 0.9324], ["C", "2i", 0.1906, 0.4161, 0.5973], ["C", "2i", 0.1963, 0.3629, 0.4902], ["C", "2i", 0.231, 0.1215, 0.0653], ["C", "2i", 0.2346, 0.238, 0.9699], ["C", "2i", 0.2482, 0.5722, 0.6114], ["C", "2i", 0.2787, 0.8344, 0.8445], ["C", "2i", 0.259, 0.4657, 0.3944], ["C", "2i", 0.2919, 0.7708, 0.7294], ["C", "2i", 0.3186, 0.6702, 0.5152], ["C", "2i", 0.3221, 0.6179, 0.4066], ["C", "2i", 0.3802, 0.8751, 0.6355], ["H", "2i", 0.0847, 0.4216, 0.8592], ["H", "2i", 0.1412, 0.3379, 0.6712], ["H", "2i", 0.2118, 0.6255, 0.0343], ["H", "2i", 0.3055, 0.9657, 0.8322], ["H", "2i", 0.3542, 0.0497, 0.0938], ["H", "2i", 0.389, 0.7679, 0.8938], ["H", "2i", 0.3739, 0.6956, 0.3332], ["H", "2i", 0.4433, 0.8889, 0.4621], ["O", "2i", 0.4478, 0.0057, 0.6494], ["N", "2i", 0.2337, 0.6279, 0.7172], ["N", "2i", 0.3828, 0.8182, 0.5315], ["Cl", "2i", 0.0587, 0.9554, 0.2441], ["Cl", "2i", 0.1245, 0.171, 0.4737], ["Cl", "2i", 0.2577, 0.4029, 0.2599], ["Cl", "2i", 0.4434, 0.272, 0.8957]], "relaxed_in": "r²SCAN+rVV10", "starting_structure": "a measured one from the Crystallography Open Database"}, "ground_state": {"method": "r²SCAN+rVV10", "program": "dft", "energy_above_hull_meV_per_atom": 260, "band_gap_eV": 2.58, "magnetic_order": "none"}, "notes_on_the_results": {"notes": ["The gap with spin–orbit coupling is HSE06's, plus the 0.01 eV that the coupling adds to the gap in r²SCAN on this structure.", "The remaining notes are on the crystal's structure and ground state.", "Its volume ends 7% smaller than in the measured structure from which it began. The calculation leaves out thermal and zero-point expansion."]}, "run_times": {"this_property": ["HSE06 single point with band energies (60 atoms, 18 k-points, bands at 8 k-points): 57 s on 32 vCPUs (Intel Xeon).", "r²SCAN single point, 2 runs (60 atoms): 7 s (18 k-points) and 17 s (64 k-points) on 16 vCPUs (AMD EPYC).", "r²SCAN single point with band energies, 3 runs (60 atoms, 18 k-points): from 9 s (bands at 15 k-points) to 29 s (bands at 86 k-points) on 16 vCPUs (AMD EPYC), summing to 52 s.", "r²SCAN+SOC single point with band energies (60 atoms, 18 k-points, with a search for the band edges over many further k-points): 32 s on 16 vCPUs (AMD EPYC).", "Together these used 59 vCPU-minutes.", "Of these, the runs added for a study of the band edges with spin–orbit coupling (methods run: r²SCAN, r²SCAN+SOC) used 29 vCPU-minutes.", "A calculation may also rest on runs that weren't added for it."]}}